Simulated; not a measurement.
{"formula": "Cu2ZnSnTe2Se2", "space_group": "Fmm2", "property": "Seebeck coefficient against doping and temperature", "of": {"carriers": "electrons"}, "method": {"name": "Boltzmann equation at a constant relaxation time, on HSE06's bands with spin–orbit coupling, as our own script fitted them to its levels and r²SCAN's", "program": "The DFT code and BoltzTraP2 26.3.1", "known_error": "In our tests on five undoped semimetals at 300 K, it had the wrong sign in two, and missed the measured coefficients by 8 to 79 μV/K, while it gave another, Fe₂VAl, a false gap of about 1 eV. In later tests with the DFT code on ScAs and WSi₂, whose bands overlap by over 1 eV, it had the right signs, and missed their small coefficients by up to 7 μV/K. Our only test on a doped crystal whose bands overlap by over 0.1 eV in r²SCAN was Cu₃SbSe₄, which is really a semiconductor, and there it missed measured coefficients by up to 370 μV/K."}, "notes": ["BoltzTraP2 interpolated the bands from 274 k-points that symmetry leaves distinct, and misses further points near the edges by about 2 meV.", "The undoped values hang on the gap, and the coefficient above all on the assumption that electrons and holes have the same relaxation time. At 300 K they hold only for a perfect crystal, since a real one's defects can outnumber so few carriers.", "Each mass is that of one parabolic band with as many electrons and the same conductivity or Seebeck coefficient. Those are of the electrons alone, and count the undoped crystal's own among them.", "The values without an axis are for grains of all orientations side by side.", "While one sign of carrier conducts, the coefficient depends on how the relaxation time changes with energy, and not on its length. The second set of values has scattering in proportion to the density of states, which in doped crystals missed measurements by more, nearly always falling short, and sometimes had the wrong sign.", "Doping only moves the Fermi level in the static crystal's bands, which is crude at 10²¹ per cm³. Phonon drag and polarons are left out, and whether the crystal can be so doped or so heated isn't calculated.", "The remaining notes are on the crystal's structure and ground state.", "r²SCAN+rVV10 puts Cu's and Ag's filled d levels too high, so such a compound's gap is typically 0.6 to 1.1 eV too narrow, and can close."], "caution": "Some of these results are doubtful; see the notes after them.", "values": {"net_doping_per_cm3": [1e+18, 1e+19, 1e+20, 1e+21], "seebeck_coefficient_microvolt_per_K": {"300 K": [-301, -134, -42, null], "600 K": [-128, -206, -84, null], "900 K": [-68, -157, -123, null]}, "seebeck_coefficient_with_scattering_by_density_of_states_microvolt_per_K": {"300 K": [-248, -87, -12, null], "600 K": [-182, -148, -29, null], "900 K": [-144, -148, -50, null]}, "seebeck_coefficient_by_axis_microvolt_per_K": {"a": {"300 K": [-300, -137, -43, null], "600 K": [-48, -202, -87, null], "900 K": [5, -116, -128, null]}, "b": {"300 K": [-301, -130, -42, null], "600 K": [-245, -211, -84, null], "900 K": [-193, -215, -125, null]}, "c": {"300 K": [-302, -134, -41, null], "600 K": [-144, -207, -81, null], "900 K": [-76, -160, -114, null]}}, "conductivity_over_relaxation_time_1e18_per_ohm_m_s": {"300 K": [0.12, 1.2, 10, null], "600 K": [0.37, 1.2, 9.8, null], "900 K": [1.3, 1.7, 9.2, null]}, "conductivity_over_relaxation_time_by_axis_1e18_per_ohm_m_s": {"a": {"300 K": [0.14, 1.4, 13, null], "600 K": [0.52, 1.4, 12, null], "900 K": [1.9, 2.2, 11, null]}, "b": {"300 K": [0.13, 1.2, 9.9, null], "600 K": [0.32, 1.2, 9.5, null], "900 K": [1.0, 1.5, 8.9, null]}, "c": {"300 K": [0.099, 0.95, 8.2, null], "600 K": [0.29, 0.95, 7.8, null], "900 K": [1.0, 1.3, 7.2, null]}}, "undoped_seebeck_coefficient_microvolt_per_K": {"300 K": -55, "600 K": -60, "900 K": -53}, "undoped_seebeck_coefficient_with_scattering_by_density_of_states_microvolt_per_K": {"300 K": -124, "600 K": -159, "900 K": -142}, "undoped_seebeck_coefficient_by_axis_microvolt_per_K": {"a": {"300 K": 64, "600 K": 34, "900 K": 22}, "b": {"300 K": -224, "600 K": -218, "900 K": -187}, "c": {"300 K": -88, "600 K": -78, "900 K": -61}}, "undoped_conductivity_over_relaxation_time_1e18_per_ohm_m_s": {"300 K": 0.017, "600 K": 0.34, "900 K": 1.3}, "undoped_conductivity_over_relaxation_time_by_axis_1e18_per_ohm_m_s": {"a": {"300 K": 0.024, "600 K": 0.5, "900 K": 1.8}, "b": {"300 K": 0.014, "600 K": 0.26, "900 K": 0.97}, "c": {"300 K": 0.013, "600 K": 0.26, "900 K": 0.98}}, "undoped_carriers_of_each_sign_per_cm3": {"300 K": 7.9e+16, "600 K": 1.9e+18, "900 K": 7.8e+18}, "fermi_level_above_the_conduction_band_bottom_eV": {"300 K": [-0.02, 0.06, 0.27, null], "600 K": [-0.06, 0.03, 0.26, null], "900 K": [-0.05, 0.0, 0.23, null]}, "conductivity_mass_in_electron_masses": {"300 K": [0.23, 0.24, 0.28, null], "600 K": [0.24, 0.25, 0.29, null], "900 K": [0.27, 0.27, 0.31, null]}, "seebeck_mass_in_electron_masses": {"300 K": [0.23, 0.24, 0.31, null], "600 K": [0.26, 0.27, 0.32, null], "900 K": [0.29, 0.29, 0.34, null]}, "highest_power_factor_over_relaxation_time_1e10_W_per_m_K2_s": {"300 K": 2.3, "600 K": 7.2, "900 K": 15}, "doping_at_that_power_factor_per_cm3": {"300 K": 3e+19, "600 K": 5e+19, "900 K": 4e+20}, "seebeck_coefficient_at_that_power_factor_microvolt_per_K": {"300 K": -84, "600 K": -114, "900 K": -74}, "with_a_coefficient_of_at_least_100_microvolt_per_K": {"highest_power_factor_over_relaxation_time_1e10_W_per_m_K2_s": {"300 K": 2.2, "900 K": 14}, "doping_at_that_power_factor_per_cm3": {"300 K": 2e+19, "900 K": 2e+20}, "seebeck_coefficient_at_that_power_factor_microvolt_per_K": {"300 K": -100, "900 K": -100}}, "gap_of_these_bands_eV": 0.19}, "structure": {"cell": {"a": 8.273, "b": 8.376, "c": 11.742}, "sites": [["Cu", "8b", 0.25, 0.25, 0], ["Zn", "4a", 0, 0, 0.2274], ["Sn", "4a", 0, 0, 0.7329], ["Te", "8c", 0, 0.2368, 0.3743], ["Se", "8d", 0.2429, 0, 0.1029]], "relaxed_in": "r²SCAN+rVV10", "starting_structure": "a calculated one from the Open Quantum Materials Database"}, "ground_state": {"method": "r²SCAN+rVV10", "program": "dft", "energy_above_hull_meV_per_atom": 46, "magnetic_order": "none"}, "notes_on_the_results": {"notes": ["The bands are r²SCAN's, corrected by a fit to HSE06's own levels at 64 k-points. Near the edges the fit misses a point that is left out of it by about 24 meV, on average.", "The bands have a gap of 0.19 eV, against an overlap of 0.27 eV in r²SCAN with spin–orbit coupling. HSE06 was made self-consistent on a thin k-mesh, which can widen a narrow gap by about 0.05 eV.", "Within 0.3 eV of their bottom, the conduction bands have minima at the zone-boundary point k = (1, 0, 0) (one valley) and at Γ (one valley, 0.12 eV higher). Here k is in the reciprocal axes of the conventional cell. Near the valence band's top the fit misses one of HSE06's own levels by 28 meV. Valleys with a barrier of under 15 meV between them count as one.", "If the real crystal has a gap, even HSE06 may leave it too narrow or closed, since the structure was relaxed without one, which can move the bonds that set it.", "The undoped crystal's own electrons and holes change the coefficient by 10 μV/K or more up to 10¹⁹ per cm³ at 600 K and up to 10¹⁹ at 900 K, and the second set's often at heavier doping and lower temperature too. Those values hang on the gap, and on giving electrons and holes the same relaxation time.", "A null Seebeck coefficient at one doping is where the Fermi level would lie over 0.5 eV beyond the gap, which wasn't calculated.", "The highest power factor is sought among the dopings of 10¹⁷ to 10²¹ per cm³ that give the coefficient the carriers' own sign, and leave the Fermi level within 0.5 eV of the gap. At 900 K it is still rising at one of those limits. At 300 and 900 K its coefficient is under 100 μV/K in size, so the carriers' own conduction of heat would leave a poor thermoelectric."]}, "run_times": {"this_property": ["r²SCAN single point, 2 runs (8 atoms): 11 s (4×4×4 k-mesh) and 31 s (432 k-points) on 4 vCPUs (AMD EPYC).", "r²SCAN single point with band energies, 2 runs (8 atoms, 245 k-points): 14 s (bands at 183 k-points) and 39 s (bands at 602 k-points) on 16 vCPUs (AMD EPYC).", "r²SCAN single point with band energies (8 atoms, 245 k-points, bands at 11 k-points): 22 s on 4 vCPUs (AMD EPYC).", "r²SCAN+SOC single point with band energies, 9 runs (8 atoms, 245 k-points): from 25 s (bands at 7 k-points) to 54 s (bands at 87 k-points) on 16 vCPUs (AMD EPYC), summing to 5.9 min.", "Gaussian-process model of a hybrid's correction to the bands, 5 runs: 2 s each on 4 vCPUs (AMD EPYC), summing to 10 s.", "HSE06+SOC single point with band energies, 4 runs (8 atoms, 16 k-points, light settings): from 2.6 min (bands at 13 k-points) to 4.0 min (bands at 18 k-points) on 16 vCPUs, summing to 13 min.", "BoltzTraP2, band interpolation and Boltzmann transport (8 atoms, 8 bands, 274 irreducible k-points): 15 s on 4 vCPUs (AMD EPYC).", "BoltzTraP2, band interpolation and search for valleys (8 atoms, 8 bands, 274 irreducible k-points): 14 s on 4 vCPUs (AMD EPYC).", "Together these used 5.3 vCPU-hours."]}}